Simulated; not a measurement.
{"formula": "LiPrO2", "space_group": "P2_1/c", "property": "point defect", "of": {"defect": "Zr on Pr's site"}, "method": {"name": "r²SCAN supercell at one k-point, searched from several starting structures in PBEsol, corrected for its size, and set against HSE06's band edges", "program": "VASP 6.6.1, with our DFT code for the band edges and the permittivity, and pydefect 0.10.1 for the correction"}, "notes": ["Charges from +1 to −1 were calculated, in a supercell of 64 atoms whose images lie 9.5 Å apart. There, at one mean-value k-point, away from Γ, VASP relaxed eleven defect structures with PBEsol, and then, with r²SCAN, the best at each charge that the defect held. A relaxation stops, often at its first step in the second functional, once it is predicted to gain under 4 meV more in the first or 8 meV in the second, and that gain is counted. One that runs out of steps may have up to 50 meV left. The size correction (after Kumagai and Oba) uses a static permittivity of 15.1 to 19.5 by axis.", "Aligned by the mean electrostatic potential, HSE06's valence-band top lies 0.74 eV below r²SCAN's, and its conduction-band bottom 0.22 eV above r²SCAN's, whose gap is 3.99 eV with the supercell's settings. The 4f electrons of Pr are held in the core, so any band edge, level or trapping that they would bring is left out. Unless it is said below, a deep level stays put while those edges move, so its depth changes by that edge's shift.", "The competing phases have Pr only as trivalent, so a real phase with another valence could raise the defect's least cost.", "Where Zr has a partly filled d or f shell, its levels are less sure, since r²SCAN misplaces such a shell.", "The remaining notes are on the crystal's structure and ground state.", "Pr is calculated as trivalent, with its 4f electrons held in the core, so their moment and levels are left out. Its PAW file is pslibrary's, regenerated with an added f projector that was set by agreement with VASP.", "Pr's filled 4f level can really lie above the anions' bands, and narrow the gap greatly.", "The gap in r²SCAN is usually too narrow, unless a real 4f level lies inside it."], "caution": "Some of these results are doubtful; see the notes after them.", "values": {"host_band_gap_eV": 4.96, "stable_charges": [1, 0], "further_charges_may_be_stable": true, "transition_levels": [{"charges": "+1/0", "above_valence_band_eV": 4.14, "below_conduction_band_eV": 0.82, "kind": "electron localised at the defect"}], "formation_energy_with_fermi_level_at_valence_band_top_eV": {"+1": -2.88, "0": 1.26, "-1": 6.41}, "formation_energy_with_fermi_level_in_mid_gap_eV": -0.4, "growth_for_these_energies": {"favours_the_defect": "most", "chemical_potentials_from_elements_at_0_K_eV": {"Zr": -0.15, "Pr": -0.1}, "in_equilibrium_with": ["solid Pr₂O₃ from the Materials Project", "solid LiPr₂O₃ from Alexandria", "solid Li₆Zr₂O₇ from the Materials Project"]}, "unpaired_electrons_outside_4f_shells": {"+1": 0, "0": 1}, "capture_of_a_carrier": {"charge_before": 0, "captures": "hole", "zero_phonon_line_eV": 4.14, "relaxation_energy_eV": 1.09, "mean_phonon_energy_meV": 56, "huang_rhys_factor": 19.3, "classical_barrier_to_nonradiative_capture_eV": 2.15, "emission_peak_if_radiative_eV": 3.05, "emission_width_at_300_K_eV": 0.65}}, "structure": {"cell": {"a": 5.813, "b": 6.146, "c": 5.827, "beta": 102.26}, "sites": [["Li", "4e", 0.1638, 0.1418, 0.1888], ["Pr", "4e", 0.2989, 0.57, 0.1984], ["O", "4e", 0.0733, 0.6305, 0.7961], ["O", "4e", 0.4084, 0.2386, 0.9838]], "relaxed_in": "r²SCAN", "starting_structure": "a calculated one from the Materials Project"}, "ground_state": {"method": "r²SCAN", "program": "our DFT code", "energy_above_hull_meV_per_atom": 0, "magnetic_order_without_4f_moments": "none"}, "notes_on_the_results": {"notes": ["At the level (+1/0) the electron is localised on a single Zr (one with 7 O neighbours). Its energy is taken from the orbital that it fills, in the distorted cell with that orbital empty, since r²SCAN would spread it out, and moves with the conduction-band bottom from r²SCAN to HSE06. It isn't known whether the defect can turn negative, since no starting structure put a second electron into the first one's distortion.", "At a charge of +1, it has 7 O at 2.14 to 2.49 Å and 1 Li at 2.67 Å, where Pr had 7 O at 2.40 to 2.54 Å and 1 Li at 2.74 Å. At a charge of 0 the defect has the localised electron. 68% of its orbital is on one Zr. The Zr's 7 bonds to O, of 2.14 to 2.49 Å, change by between −0.06 and +0.39 Å.", "At a charge of 0 the defect can capture a hole from the valence-band top, which frees 4.14 eV. The atoms then move, by 2.8 amu^½ Å in mass-weighted distance, and give 1.09 eV to phonons, so the emission peaks at 3.05 eV. Of that relaxation, 0.40 eV is the correction for the cell's size, mostly for the ions' polarisation beyond it. The motion and its forces are only those within the cell. By the forces that set off that motion, the phonons' mean energy is 56 meV, and so the Huang–Rhys factor is 19. That makes the band 0.58 eV wide at half its height in the cold, and 0.65 eV at 300 K. The two states' parabolas cross 2.1 eV up, which is the classical barrier to capture without light. Any error in HSE06's gap passes into these energies. Stiff modes rule the phonons' mean energy, so the Huang–Rhys factor is a lower bound. This isn't the light of a transition within Zr's own d or f shells, which wasn't calculated. The hole is taken from its band's edge, though by this method it first traps itself in this crystal, by 0.27 eV, which would lower the zero-phonon line by as much. In our tests in GaN, this method's emission peaks were 0.15 to 0.9 eV too low.", "By this method an electron also traps itself in the perfect crystal, by perhaps 0.24 eV, so no more than the rest of its depth binds it to the defect.", "O₂ is taken as no richer than at 1000 K and 1 bar, and all else is at 0 K. With the Fermi level less than 2.88 eV above the valence-band top its energy is below zero, so it would form until it had pushed the Fermi level back.", "Only the nearest neighbours are listed, so longer bonds may be left out. HSE06 often makes so wide a gap too narrow, by a few tenths of an eV or, in the widest, by over 2 eV, so levels may lie further from one edge or both than is given, and one just inside the true gap may be missed. The edges' error also passes into the formation energies of charged states, and of those with a shallow or localised carrier.", "The remaining notes are on the crystal's structure and ground state.", "Learned potentials relaxed some other structures of this formula and put them higher, and DFT didn't calculate them, so one may still be lower."], "on_the_method": {"known_error": "Twenty donors' levels were 0.15 eV from measured ones on average, but the seven deeper than 0.1 eV were 0.4 off and the worst 1.4; formation energies were 0.5 eV off for Schottky and Frenkel pairs, nearly all in halides, and a like calculation of neutral oxygen vacancies was 0.8 eV off."}}, "run_times": {"this_property": ["Our DFT code, r²SCAN single point (16 atoms, 48 k-points): 10 s on 4 vCPUs (AMD EPYC).", "Our DFT code, HSE06 single point with band energies (16 atoms, 30 k-points, bands at 3 k-points): 73 s on 16 vCPUs (AMD EPYC).", "Our DFT code, r²SCAN single point with band energies (16 atoms, 90 k-points, bands at 4 k-points): 12 s on 4 vCPUs (AMD EPYC).", "Our DFT code, r²SCAN DFPT Γ-point phonons, permittivity and Born charges with their ground state (16 atoms, 48 k-points, 4×4×4 k-mesh for the field's response in a reduced basis, 128-point k-mesh for the sum of the electric susceptibility): 4.5 min on 16 vCPUs (AMD EPYC).", "pydefect, finite-size charge corrections, 18 runs: 2 to 5 s each on 4 vCPUs (AMD EPYC), summing to 43 s.", "Its runs, timed or not, include those on the perfect crystal, and any on an element, but not those behind its hull of competing phases."]}}